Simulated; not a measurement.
{"formula": "W3MoSe6S2", "space_group": "P3m1", "property": "band gap under pressure", "method": {"name": "r²SCAN+rVV10, from cells of slightly less and more volume with the shape and atoms relaxed, at 0 K", "program": "dft", "known_error": "In our tests of r²SCAN on nine mostly stiff crystals without moments, the gap's dE/d ln V was on average 1.0 eV from the measured one and its dE/dP 7 meV per GPa, though a soft crystal's error per GPa can be many times that."}, "notes": ["Its molecules, chains or layers are only weakly bound to one another, so the modulus, and any slope per GPa, is rough.", "The slopes leave out spin–orbit coupling, which can change them."], "caution": "Some of these results are doubtful; see the notes after them.", "values": {"gap_slope_with_pressure_meV_per_GPa": -15.4, "gap_slope_with_log_volume_eV": 0.61, "least_direct_gap_slope_with_log_volume_eV": -1.33, "hydrostatic_bulk_modulus_GPa": 39.6}, "structure": {"cell": {"a": 3.266, "c": 25.963}, "sites": [["W", "1a", 0, 0, 0], ["W", "1a", 0, 0, 0.5003], ["W", "1b", "1/3", "2/3", 0.2459], ["Mo", "1b", "1/3", "2/3", 0.7543], ["Se", "1a", 0, 0, 0.1813], ["Se", "1a", 0, 0, 0.3105], ["Se", "1a", 0, 0, 0.69], ["Se", "1a", 0, 0, 0.8187], ["Se", "1b", "1/3", "2/3", 0.4357], ["Se", "1b", "1/3", "2/3", 0.565], ["S", "1b", "1/3", "2/3", 0.059], ["S", "1b", "1/3", "2/3", 0.941]], "relaxed_in": "r²SCAN+rVV10", "starting_structure": "a calculated one from the Alexandria database"}, "ground_state": {"method": "r²SCAN+rVV10", "program": "dft", "energy_above_hull_meV_per_atom": 12, "band_gap_eV": 0.64, "band_gap_with_spin_orbit_eV": 0.57, "magnetic_order": "none"}, "notes_on_the_results": {"notes": ["With 2% less and more volume (steps of 0.02 in ln V), and the shape and atoms relaxed, the pressure changes by +0.90 and −0.68 GPa, which is a bulk modulus of 39.6 GPa. Each 1% of volume changes a by 0.12% and c by 0.76%.", "The r²SCAN+rVV10 gap changes by −16 meV when squeezed and by +8 meV when stretched, so dE/d ln V is 0.61 eV and dE/dP is −15.4 meV per GPa. The two sides differ, so that slope is rough.", "The least direct gap changes by +26 meV when squeezed and by −27 meV when stretched, so its dE/d ln V is −1.33 eV and its dE/dP is 33.4 meV per GPa.", "A slope of under 1 eV in the volume is within the method's error, so even its sign is unsure.", "The remaining notes are on the crystal's structure and ground state.", "At its size, the gap in r²SCAN+rVV10 is typically 20 to 40% too narrow, by our tests, and can be under half the real one."]}, "run_times": {"this_property": ["r²SCAN+rVV10 relaxation in a fixed cell, 7 runs (12 atoms, 225 k-points): from 15 s (2 steps) to 31 s (3 steps) on 16 vCPUs (AMD EPYC), summing to 2.8 min.", "r²SCAN+rVV10 single point with band energies, 3 runs (12 atoms, 144 k-points, bands at 27 k-points): 28 to 30 s each on 4 vCPUs (AMD EPYC), summing to 87 s.", "Together these used 51 vCPU-minutes."]}}